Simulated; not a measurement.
{"material": "amorphous SiO₂/largely crystalline HfO₂ with an oxide layer of 50% Al and 50% Be, at 3.6×10¹⁴ cations/cm²", "family": "thinner and thicker dipole layers between amorphous silica and largely crystalline hafnia", "design": {"dopant": "Be", "codopant": "Al", "share": 50, "cations": 4}, "added_cations_1e14_per_cm2": {"Al": 1.81, "Be": 1.81}, "method": "Learned potentials made this structure. NEP89 quenched the two films, and PET-MAD relaxed them, and then, with every mass set to 25 u, melted the middle of the stack at 5000 K, held it at 3200 K for 4.5 ps, cooled it to 1400 K in 9 ps and then to 100 K, and relaxed it. r²SCAN at 500 eV (PAW, Γ point, dipole correction) then relaxed it for up to 12 steps, towards 0.12 eV/Å. Atoms tagged 0 stayed where the potentials put them, and those tagged 2 moved as one body. The undoped stacks' and crystalline oxides' values were calculated beforehand in the DFT code, with the same PAW files. A threshold shift is the vacuum step of a blank, which is the same stack with a layer of HfO₂, less this stack's. The blank's layer has as many cations as this one. What HSE06 adds to the blank is taken from a blank with eight. No cell was tested for whether bonds still join the silica to the hafnia.", "check_against_measurements": "At this dose the method failed its check. With La, Al and Y, mean shifts from the blank were 0.165 V off, where predicting no shift gives 0.166, though the three came out in the measured order. From the stack with no layer, which wasn't the check's zero, they were 0.05 V off. The measured values were interpolated or scaled from other doses, and the other elements and quantities are unchecked at this one. Measured with Al alone, in other stacks: +40 mV for each 10¹⁴/cm² (Suarez-Segovia et al., IEEE Electron Device Letters), and +0.12 V for 0.56 nm of its oxide (Zheng et al., IEEE Transactions on Electron Devices, 2022). No measured shift was compared for Be.", "limits": "There is no silicon channel, gate metal or fixed charge, and the layer was put at the interface by hand. The potentials have no explicit long-range electrostatics. PET-MAD's energies favour large dipoles more than r²SCAN's do, so it probably exaggerates differences between layers. The slab's free faces can set its gap. The melt's height is fixed by an assumed volume for each oxide, which the added thickness mostly repeats.", "note": "This is one small glass. Its step scatters from glass to glass by 0.6 to 1.2 V, depending on the layer, so only the mean of many is a prediction. A state's shares are as the DFT code divides it among the atoms, and another division would give other shares.", "zero_of_the_shifts": "The blank only adds HfO₂ to HfO₂, which should shift nothing, yet its vacuum step lies 0.21 ± 0.05 V from that of the stack with no layer, for an unknown cause. So the zero of these shifts is unsure by about that much, and those from the blank were mostly more negative than the measured ones.", "threshold_shift_of_all_cells_V": {"mean": 0.135, "standard_error": 0.071, "cells": 126, "mean_from_the_stack_with_no_layer": 0.341}, "r2SCAN": {"vacuum_step_hafnia_less_silica_eV": -1.922, "slab_gap_eV": 3.852, "highest_filled_state_shares": {"O": 0.95, "Si": 0.01, "Hf": 0.03, "Al": 0.01, "Be": 0.0}, "lowest_empty_state_shares": {"O": 0.38, "Si": 0.0, "Hf": 0.62, "Al": 0.0, "Be": 0.0}, "threshold_shift_V": 0.922, "largest_force_left_eV_per_angstrom": 0.114, "dopants": {"Al": {"effective_coordination_number": 3.78, "oxygen_bond_angstrom": 1.767, "share_of_its_oxygens_on_Si": 0.62, "share_of_its_oxygens_on_Hf": 0.75}, "Be": {"effective_coordination_number": 3.98, "oxygen_bond_angstrom": 1.679, "share_of_its_oxygens_on_Si": 0.0, "share_of_its_oxygens_on_Hf": 1.0}}, "Si_O_Si_bridges": 42, "oxygens_on_one_Si": 12, "O_O_bonds": 0}, "structure_from_the_learned_potentials": {"cell_angstrom": [10.5, 10.5, 27.0], "elements": "O O Si O O O O Si Si O O Si O O O Si O O Si Si Si O O Si O O O Si O O Si Si O O O O O Si Si O O O Si Si O O Si O O Si O O O O O O O O O Si O Si Si O O O O Si Si O O Si O Hf O Hf O Hf Hf O O Hf Hf O O O O Hf O O O O O O O Hf O Hf O Hf O Hf O O Hf O O Hf O O O Hf O Hf O O O O O Hf O O O Hf O O O O Hf Hf O Hf Hf Hf O O O Hf O O O O O Hf O Al O Al Be O O Be O", "tags": "011101000101001110010010000011001100010010101110111010100001101011110111112211121121222211222112111112122111222222221111121112121221121222211222111111111", "positions_angstrom": [[2.293, 9.936, 7.092], [7.753, 0.566, 9.978], [4.054, 6.185, 11.454], [9.413, 5.978, 12.147], [10.026, 10.475, 7.297], [6.09, 6.566, 13.82], [7.614, 9.796, 5.988], [3.198, 8.731, 6.498], [0.568, 2.601, 8.565], [3.932, 1.497, 12.556], [9.346, 1.275, 5.2], [2.212, 8.089, 12.708], [1.461, 1.271, 8.573], [9.196, 4.045, 5.332], [5.9, 2.761, 11.558], [6.673, 5.986, 9.66], [3.625, 7.641, 12.039], [6.15, 9.936, 8.144], [1.002, 10.329, 7.992], [7.238, 3.623, 11.484], [3.392, 6.002, 7.374], [3.493, 7.612, 7.65], [7.214, 4.556, 12.831], [0.441, 7.893, 5.697], [5.853, 1.203, 6.182], [0.282, 7.858, 7.339], [1.754, 5.787, 7.44], [6.083, 5.442, 6.639], [7.977, 6.886, 10.022], [5.074, 0.551, 10.412], [0.398, 6.431, 8.149], [9.341, 2.633, 6.121], [7.162, 4.485, 10.108], [3.631, 2.898, 10.26], [2.081, 8.043, 5.426], [0.166, 2.857, 7.023], [4.703, 9.292, 6.016], [2.95, 4.209, 9.612], [6.062, 10.117, 6.528], [10.09, 9.16, 5.116], [4.264, 5.056, 12.562], [6.029, 2.026, 8.643], [1.7, 10.165, 14.755], [9.2, 10.286, 5.892], [0.779, 9.451, 9.339], [1.436, 3.797, 9.198], [0.282, 9.552, 10.868], [9.614, 5.577, 7.554], [10.095, 0.502, 11.194], [4.572, 1.938, 11.158], [9.702, 2.362, 9.376], [6.267, 6.156, 8.082], [2.871, 5.546, 10.523], [4.55, 5.86, 6.173], [1.56, 9.273, 11.793], [10.116, 6.56, 5.186], [7.469, 5.895, 5.866], [5.995, 3.833, 6.643], [8.076, 2.392, 7.101], [6.266, 0.568, 9.317], [2.326, 8.8, 14.164], [9.087, 5.544, 5.977], [8.993, 1.478, 10.509], [3.85, 4.76, 8.344], [9.648, 8.445, 11.194], [1.156, 3.855, 12.662], [5.399, 6.426, 10.551], [9.41, 6.902, 10.78], [6.465, 2.39, 7.125], [8.491, 2.6, 11.575], [0.134, 6.508, 9.738], [6.013, 7.891, 14.822], [6.972, 9.794, 18.13], [8.127, 0.974, 17.786], [4.75, 0.595, 19.874], [8.242, 1.857, 21.453], [7.711, 7.807, 15.173], [10.378, 3.868, 16.365], [5.128, 0.838, 14.134], [6.488, 3.008, 21.882], [5.376, 3.331, 14.585], [4.407, 1.1, 17.875], [9.988, 4.443, 20.351], [0.403, 0.428, 14.014], [4.749, 5.845, 19.869], [9.994, 0.566, 21.827], [1.238, 0.6, 19.87], [4.744, 7.104, 21.45], [1.345, 6.786, 12.881], [5.51, 9.325, 14.285], [9.997, 8.258, 21.88], [8.245, 8.573, 20.067], [4.746, 8.572, 20.062], [6.333, 1.997, 18.128], [8.558, 10.288, 16.09], [4.742, 1.857, 21.453], [10.298, 2.088, 17.397], [5.06, 6.219, 17.655], [10.152, 7.545, 17.319], [8.163, 5.93, 14.216], [3.039, 10.156, 18.271], [1.239, 1.858, 21.452], [10.059, 5.379, 14.694], [1.238, 3.324, 20.061], [1.241, 7.108, 21.447], [10.032, 2.731, 14.589], [7.982, 2.298, 16.147], [1.439, 2.367, 13.876], [6.498, 0.567, 21.825], [4.741, 3.319, 20.058], [2.991, 5.815, 21.812], [9.994, 9.695, 20.354], [8.237, 5.85, 19.87], [2.99, 4.438, 20.348], [8.239, 3.324, 20.063], [1.233, 5.848, 19.867], [1.848, 3.35, 15.497], [1.548, 4.774, 17.307], [3.172, 6.964, 17.965], [1.277, 6.596, 17.94], [2.825, 0.838, 14.643], [2.992, 8.255, 21.879], [7.086, 1.046, 13.724], [6.217, 3.364, 16.447], [2.809, 2.252, 17.685], [6.492, 5.815, 21.826], [1.225, 9.925, 16.263], [6.492, 8.257, 21.884], [1.164, 0.65, 17.781], [6.497, 9.69, 20.356], [8.25, 0.6, 19.872], [8.79, 1.129, 14.644], [8.391, 8.448, 17.157], [6.49, 4.442, 20.353], [7.228, 6.97, 17.773], [9.989, 3.009, 21.88], [2.992, 0.566, 21.821], [8.243, 7.105, 21.454], [2.99, 3.007, 21.878], [4.315, 4.44, 16.94], [9.884, 10.074, 18.305], [1.244, 8.575, 20.056], [9.988, 5.816, 21.823], [2.995, 9.691, 20.353], [5.162, 1.277, 16.063], [0.418, 5.373, 13.054], [9.469, 4.824, 17.957], [5.562, 4.764, 13.612], [2.779, 3.719, 16.789], [5.165, 7.405, 16.093], [6.579, 4.674, 18.208], [7.991, 5.59, 18.233], [7.376, 4.879, 15.597]]}, "structure_after_r2SCAN": {"cell_angstrom": [10.5, 10.5, 27.0], "elements": "O O Si O O O O Si Si O O Si O O O Si O O Si Si Si O O Si O O O Si O O Si Si O O O O O Si Si O O O Si Si O O Si O O Si O O O O O O O O O Si O Si Si O O O O Si Si O O Si O Hf O Hf O Hf Hf O O Hf Hf O O O O Hf O O O O O O O Hf O Hf O Hf O Hf O O Hf O O Hf O O O Hf O Hf O O O O O Hf O O O Hf O O O O Hf Hf O Hf Hf Hf O O O Hf O O O O O Hf O Al O Al Be O O Be O", "tags": "011101000101001110010010000011001100010010101110111010100001101011110111112211121121222211222112111112122111222222221111121112121221121222211222111111111", "positions_angstrom": [[2.293, 9.936, 7.092], [7.756, 0.578, 9.982], [4.058, 6.188, 11.448], [9.41, 5.984, 12.119], [10.026, 10.475, 7.297], [6.102, 6.599, 13.809], [7.614, 9.796, 5.988], [3.198, 8.731, 6.498], [0.568, 2.601, 8.565], [3.964, 1.54, 12.564], [9.346, 1.275, 5.2], [2.209, 8.097, 12.692], [1.461, 1.271, 8.573], [9.196, 4.045, 5.332], [5.916, 2.799, 11.509], [6.687, 6.006, 9.656], [3.622, 7.643, 12.028], [6.15, 9.936, 8.144], [1.002, 10.329, 7.992], [7.256, 3.654, 11.473], [3.392, 6.002, 7.374], [3.493, 7.612, 7.65], [7.217, 4.587, 12.821], [0.441, 7.893, 5.697], [5.853, 1.203, 6.182], [0.282, 7.858, 7.339], [1.754, 5.787, 7.44], [6.083, 5.442, 6.639], [7.967, 6.943, 10.015], [5.082, 0.56, 10.422], [0.398, 6.431, 8.149], [9.341, 2.633, 6.121], [7.219, 4.519, 10.099], [3.627, 2.895, 10.249], [2.081, 8.043, 5.426], [0.166, 2.857, 7.023], [4.703, 9.292, 6.016], [2.947, 4.21, 9.611], [6.062, 10.117, 6.528], [10.09, 9.16, 5.116], [4.27, 5.076, 12.572], [6.029, 2.026, 8.643], [1.708, 10.174, 14.742], [9.2, 10.286, 5.892], [0.778, 9.453, 9.337], [1.433, 3.801, 9.198], [0.288, 9.568, 10.865], [9.614, 5.577, 7.554], [10.102, 0.517, 11.19], [4.588, 1.958, 11.149], [9.699, 2.369, 9.372], [6.267, 6.156, 8.082], [2.875, 5.548, 10.519], [4.55, 5.86, 6.173], [1.574, 9.286, 11.776], [10.116, 6.56, 5.186], [7.469, 5.895, 5.866], [5.995, 3.833, 6.643], [8.076, 2.392, 7.101], [6.268, 0.571, 9.319], [2.321, 8.803, 14.151], [9.087, 5.544, 5.977], [8.994, 1.491, 10.51], [3.85, 4.76, 8.344], [9.656, 8.462, 11.204], [1.171, 3.867, 12.663], [5.408, 6.418, 10.551], [9.404, 6.928, 10.766], [6.465, 2.39, 7.125], [8.503, 2.619, 11.579], [0.128, 6.522, 9.735], [6.033, 7.918, 14.814], [7.036, 9.84, 18.147], [8.184, 1.023, 17.785], [4.818, 0.658, 19.88], [8.31, 1.92, 21.459], [7.724, 7.84, 15.17], [10.423, 3.898, 16.36], [5.161, 0.87, 14.125], [6.556, 3.071, 21.888], [5.411, 3.364, 14.588], [4.464, 1.131, 17.868], [10.056, 4.506, 20.356], [0.403, 0.422, 14.012], [4.818, 5.908, 19.874], [10.063, 0.63, 21.833], [1.307, 0.664, 19.875], [4.812, 7.168, 21.456], [1.325, 6.8, 12.86], [5.527, 9.353, 14.283], [10.066, 8.321, 21.886], [8.314, 8.636, 20.073], [4.815, 8.635, 20.067], [6.379, 2.034, 18.124], [8.595, 10.323, 16.096], [4.811, 1.92, 21.459], [10.337, 2.126, 17.41], [5.11, 6.25, 17.658], [10.192, 7.581, 17.318], [8.178, 5.964, 14.193], [3.092, 10.202, 18.278], [1.308, 1.921, 21.458], [10.065, 5.382, 14.667], [1.307, 3.388, 20.066], [1.31, 7.171, 21.453], [10.07, 2.739, 14.609], [8.025, 2.325, 16.141], [1.456, 2.389, 13.883], [6.567, 0.63, 21.83], [4.81, 3.382, 20.064], [3.06, 5.878, 21.818], [10.063, 9.758, 20.359], [8.306, 5.914, 19.876], [3.059, 4.501, 20.354], [8.308, 3.387, 20.068], [1.302, 5.911, 19.873], [1.882, 3.37, 15.504], [1.597, 4.799, 17.312], [3.218, 6.973, 18.006], [1.323, 6.622, 17.93], [2.829, 0.849, 14.637], [3.06, 8.318, 21.884], [7.116, 1.078, 13.711], [6.265, 3.398, 16.438], [2.868, 2.293, 17.696], [6.561, 5.879, 21.832], [1.267, 9.962, 16.267], [6.56, 8.32, 21.889], [1.212, 0.685, 17.784], [6.566, 9.754, 20.362], [8.318, 0.663, 19.877], [8.815, 1.142, 14.635], [8.44, 8.489, 17.156], [6.559, 4.505, 20.358], [7.275, 7.015, 17.779], [10.058, 3.072, 21.886], [3.06, 0.629, 21.826], [8.312, 7.168, 21.46], [3.059, 3.07, 21.884], [4.362, 4.468, 16.961], [9.944, 10.116, 18.315], [1.313, 8.638, 20.062], [10.057, 5.88, 21.828], [3.064, 9.754, 20.359], [5.197, 1.307, 16.051], [0.41, 5.379, 13.025], [9.526, 4.885, 17.944], [5.576, 4.799, 13.612], [2.825, 3.746, 16.796], [5.188, 7.422, 16.085], [6.645, 4.718, 18.214], [8.048, 5.639, 18.234], [7.397, 4.911, 15.575]]}, "run_times": ["melt and quench of 2 cells with the learned potential PET-MAD, 64 runs (153 atoms): 2,022 to 5,559 s each on 4 vCPUs (AMD EPYC, Intel Xeon).", "r²SCAN relaxation, 128 runs (153 atoms): 87 to 717 s each on 16 vCPUs (AMD EPYC, Intel Xeon).", "HSE06 single point, 4 runs (153 atoms): 352 to 826 s each on 16 vCPUs (AMD EPYC, Intel Xeon)."]}